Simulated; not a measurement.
{"formula": "SiO2", "space_group": "Immm", "property": "band gap", "method": {"name": "HSE06, without phonons or spin–orbit coupling, but for the values that name the coupling", "program": "dft"}, "notes": ["The remaining notes are on the crystal's structure and ground state.", "A real form can lie above another if it is made at high pressure or temperature. DFT can also misrank two forms, as r²SCAN puts rutile above anatase, and hcp Co above bcc."], "caution": "The crystal's structure or ground state is in some doubt; see the notes after the results.", "values": {"band_gap_eV": 7.48, "gap_type": "direct", "valence_top_at": "Γ", "conduction_bottom_at": "Γ", "least_direct_gap_eV": 7.48, "band_gap_with_spin_orbit_eV": 7.48}, "measured": ["Measured on SiO2 (hexagonal, P3121): band gap 8.9 eV (direct).", "Measured on SiO2 (phase not stated): band gap 9.0 eV (300 K).", "Measured on SiO2 (quartz, P3121): band gap 9.3 eV (single crystal, 298 K, indirect).", "Measured on SiO2 (P42/mnm): optical gap 8.75 eV (single crystal, 290 K, optical absorption threshold)."], "structure": {"cell": {"a": 7.508, "b": 14.223, "c": 18.998}, "sites": [["Si", "4i", 0, 0, 0.1541], ["Si", "8l", 0, 0.2007, 0.0837], ["Si", "8m", 0.2936, 0, 0.2736], ["Si", "16o", 0.2064, 0.202, 0.3248], ["O", "4g", 0, 0.2107, 0], ["O", "4j", 0.5, 0, 0.2505], ["O", "8k", 0.25, 0.25, 0.25], ["O", "8l", 0, 0.0912, 0.1047], ["O", "8l", 0, 0.2176, 0.344], ["O", "8m", 0.176, 0, 0.2028], ["O", "16o", 0.1761, 0.2507, 0.1143], ["O", "16o", 0.2502, 0.4088, 0.1792]], "relaxed_in": "r²SCAN", "starting_structure": "a measured one from the Crystallography Open Database"}, "ground_state": {"method": "r²SCAN", "program": "dft", "energy_above_hull_meV_per_atom": 19, "band_gap_eV": 6.44, "magnetic_order": "none"}, "notes_on_the_results": {"notes": ["Spin–orbit coupling doesn't change the gap in r²SCAN on this structure, and so is taken not to change HSE06's.", "The remaining notes are on the crystal's structure and ground state.", "The crystal lies 19 meV per atom above another structure of this formula, a measured one (COD 9005017) in space group P3_221."], "on_the_method": {"known_error": "In our tests on 19 crystals other than halides to which it gave over 6 eV, HSE06 missed the measured gap, mostly an edge of absorption, by 0.65 eV on average, and was usually too narrow."}}, "run_times": {"this_property": ["HSE06 single point with band energies (54 atoms, 9 k-points, bands at 5 k-points): 41 s on 32 vCPUs (AMD EPYC).", "r²SCAN+SOC single point with band energies (54 atoms, 12 k-points, with a search for the band edges over many further k-points): 55 s on 16 vCPUs (AMD EPYC).", "Together these used 37 vCPU-minutes.", "Of these, the runs added for a study of the band edges with spin–orbit coupling (methods run: r²SCAN+SOC) used 15 vCPU-minutes.", "A calculation may also rest on runs that weren't added for it."]}}